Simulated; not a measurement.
{"formula": "LaPdAuSn", "space_group": "P-6m2", "property": "Mössbauer parameters", "of": {"nucleus": "119Sn"}, "method": {"name": "r²SCAN", "program": "dft", "known_error": "In our tests its isomer shifts missed 27 measured ones by 0.12 mm/s on average, and its splittings were typically a quarter off, and too large for tin(II)."}, "notes": ["The parameters are for atoms at rest. Velocities are for the γ ray of 23.87 keV. The splitting has the sign of eQVzz, for the excited level's tabulated quadrupole moment Q of −132 mb (Stone, IAEA, INDC(NDS)-0833, 2021).", "The isomer shift is against CaSnO₃ or SnO₂, from the density at the nucleus by a straight line that is fitted to the measured shifts of 27 sites. How well it ranks similar crystals hasn't been tested.", "Spin–orbit coupling is left out, which can move the gradients at and beside Au and Sn. In our tests it moved some heavy elements' by next to nothing, and Bi's in Bi₂Se₃ by over half."], "values": {"sites": {"Sn": {"isomer_shift_mm_per_s": 1.82, "quadrupole_splitting_mm_per_s": -0.86, "Vzz_1e21_V_per_m2": 10.4, "asymmetry": 0, "Vzz_axis": "along c"}}}, "structure": {"cell": {"a": 4.751, "c": 9.47}, "sites": [["La", "1a", 0, 0, 0], ["La", "1d", "1/3", "2/3", 0.5], ["Pd", "2g", 0, 0, 0.313], ["Au", "2h", "1/3", "2/3", 0.158], ["Sn", "2i", "2/3", "1/3", 0.282]], "relaxed_in": "r²SCAN", "starting_structure": "a calculated one from the Open Quantum Materials Database"}, "ground_state": {"method": "r²SCAN", "program": "dft", "energy_above_hull_meV_per_atom": 57, "magnetic_order": "none"}, "notes_on_the_results": {"notes": ["By Löwdin's projections, Sn's valence shell holds 1.44 s and 2.98 p electrons, of which the p orbital along the axis of Vzz holds 0.93 electrons, and the two across it 1.03 each on average. These counts move charge from anions to cations, so they compare only between sites with like neighbours, and to about 0.03 electron. In our tests an imbalance of under 0.2 electron followed the gradient poorly. In a few test crystals an s electron was worth about +3.6 mm/s of shift, and a p electron −0.4."]}, "run_times": {"this_property": ["r²SCAN single point with electric field gradients (8 atoms, 2,601 k-points): 21 s on 16 vCPUs (Intel Xeon).", "r²SCAN single point with electric field gradients (8 atoms, 1,372 k-points): 58 s on 4 vCPUs (Intel Xeon).", "r²SCAN single point (8 atoms, 726 k-points): 45 s on 4 vCPUs (Intel Xeon).", "Together these used 12 vCPU-minutes."]}}